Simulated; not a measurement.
{"fragment": "Al(C2H5)3", "formula": "AlC6H15", "covered_by": "C2H5*, 7 in the cell, or 5.0 a nm²", "face": "Al₃Ta(110)", "about": "Part of a network of reactions for the thermal atomic layer deposition of Al3Ta on itself. The slab was cut from the crystal at rev-vdW-DF2's lattice (a = 3.846, c = 8.550 Å), and is 8.1 Å thick, with its lowest 57% of atoms held and Al outermost. In rev-vdW-DF2 it had the lowest surface energy of 23 endings of 9 low-index faces that aren't polar, each in its smallest cell, at chemical potentials midway between those of the film's equilibria with its two neighbouring solids. In rev-vdW-DF2's tests of this slab with Cl, CO and an adatom, a finer k-mesh than the energies' moved an energy of adsorption by up to 0.01 eV (0.7%), a wider cell (where the site was the same) by 0.01 eV (0.6%), and more held layers by 0.04 eV (2.3%), where the percentages are of those energies' mean size.", "method": "Plane-wave PAW DFT in our DFT code. rev-vdW-DF2 made the structures and vibrations, from starts that learned potentials proposed, and r²SCAN+rVV10, optB88-vdW and RPBE are single points on those structures. optB88-vdW is close kin to rev-vdW-DF2, so their agreement shows little. RPBE has no dispersion, so it binds large fragments too weakly, to the slab and to each other. A star marks what is adsorbed. Energies are electronic, with no zero-point energy unless they say so. PET-MAD ran with D3 dispersion. The slab is Al66Ta18, with its lowest 48 atoms held, in a cell of 1.40 nm² by 30 Å, with a dipole correction. Its k-mesh is 2×2 shifted for structures and 3×3 for energies, which are extrapolated from a Gaussian smearing of 0.2 eV. Each energy had a search for lower electronic states. rev-vdW-DF2's also tested for a magnet, and the other methods have spin only where it found one. In a bond or a structure the slab's atoms are marked (s) and the layer's (l), and z is from the slab's highest atom under the layer alone. Atoms count as bonded within 1.22 times the sum of their covalent radii plus 0.1 Å, and hollows of different stacking aren't told apart. Wavenumbers are with the slab held still, so by the reduced mass the stretch of a bond to one of its atoms is too low, by up to about half where that atom is much the lighter. The layer is held still too, so the stretch of a heavy atom's bond to one of its light atoms can be several times too low. The layer's copies are spectators, and whatever the equation names is added to them. Every structure has that same count, which stay whole on the slab but are arranged anew, and its energy is taken against the layer alone, as its own search arranged it, which needn't be the lowest way. What is added can squeeze the spectators into the rest of a small cell, which can cost more than on a wide face at this coverage. Only a metal atom that is added, bare or in a complex, may bond to spectators, and not if one of its ligands is their like. Any other bond to one counts as another species, and so as another step. Whether such a layer would form, or last at a process's temperature, isn't tested here.", "the_layer_alone_in_rev-vdW-DF2": {"copies_by_their_bonds": {"C to 1 Al": 7}}, "known_errors": ["Against 9 binding energies of H, O and small molecules on Ru, Rh and Ir, derived from measurements, the mean absolute error was 0.33 eV (29% of the mean size) in rev-vdW-DF2, 0.49 (43%) in r²SCAN+rVV10, 0.33 (29%) in optB88-vdW and 0.29 (25%) in RPBE. In rev-vdW-DF2, all of them were too strong. RPBE's error is mostly that of NH₃ and two alkanes, which it binds too weakly or not at all. In rev-vdW-DF2, 7 differences between them of over 0.2 eV (0.61 on average) were 25% off, and 100% had the right sign. So rev-vdW-DF2 missed our pass mark (0.2 eV and 25%, with differences under 50% off and 85% right in sign). Trends between faces are barely tested. No measured case had a halogen, a precursor or a large ligand, or was on Mo or a compound.", "In all 26 whole reactions that were checked against tabulated enthalpies (of metal halides, carbonyls and RuO₄), all four methods put the way from the gaseous precursor to the film too far uphill, by a mean 1.6 to 1.9 eV a molecule (47% to 57% of the mean size). Their spread doesn't show this error, and how it's shared among the steps is unknown.", "That check is of clean faces. Among spectators only two values were checked, water's binding among O on Ru and CO's barrier to burning among O on Rh (with 0.44 of a layer, against the measured 0.5), and the mean absolute error was 0.18 eV (20% of the mean size) in rev-vdW-DF2, 0.33 (37%) in r²SCAN+rVV10, 0.18 (21%) in optB88-vdW and 0.27 (30%) in RPBE. These are too few for a pass.", "A lower arrangement may exist. A fragment that is no step's reactant has seldom had such a start.", "Of 161 random states and tops on covered faces, a search twice as long from another seed found one lower by over 0.1 eV for 29 (18%), by 1.12 eV at most, and only a higher one for 25. It found one for 1 of the 2 that had none.", "In 14 random cases with no spin in the narrower cells, VASP's r²SCAN+rVV10 gave the saddles' heights over their two ends within 0.008 eV of this program's on average (1.0% of their mean size), and 0.04 eV at worst."], "search": "The learned potential PET-MAD relaxed 56 starts, and then 32 changes to the lowest. The starts brought the free molecule down onto the layer or into a hole in it, or took its poses from the clean face, so a lower form may lie behind a barrier. Some were set aside, as it broke up (6 starts); it bonded to a spectator (4 starts); one of the slab's atoms left its site (3 starts). Another learned potential relaxed the lowest again. DFT relaxed 5 of the proposed structures.", "reaction": "Al(C2H5)3(g) → Al(C2H5)3*", "its_energy_eV": {"covered": {"rev-vdW-DF2": -0.57, "r²SCAN+rVV10": -0.59, "optB88-vdW": -0.79, "RPBE": 0.29, "range": "1.08 eV, 193% of their mean size (0.22 eV without RPBE)", "signs": "differ, but only by RPBE's"}, "clean": {"rev-vdW-DF2": -1.42, "r²SCAN+rVV10": -1.61, "optB88-vdW": -1.39, "RPBE": -0.05}}, "rise_from_the_clean_face_eV": {"rev-vdW-DF2": 0.85, "r²SCAN+rVV10": 1.01, "optB88-vdW": 0.6, "RPBE": 0.34, "range": "0.67 eV, 96% of their mean size (0.41 eV without RPBE)", "signs": "agree"}, "entrance": "PET-MAD pressed the molecule through the layer onto the slab and lifted it off in several ways, and DFT relaxed only the highest point of the lowest one or two, with the height of its centre held and springs that keep its bonds from stretching far, which can raise it. A point whose layer then moved by over 0.8 Å is passed over, so the easiest way in may be lower. It lay 6.1 Å from the slab, and at 0.80 eV against the free molecule in rev-vdW-DF2. It was still 1.5 Å above the layer there, so that energy probably comes from bending the molecule or rearranging the layer, which weren't told apart. It may be a real cost of getting ready to bind, or may be the search's.", "in_rev-vdW-DF2": {"bonded": "it lies clear of the slab", "bonded_on_the_clean_face": "Al to 2 Al and 1 Ta; C to 1 Al (×2)", "bonds_to_the_slab_Å": "none, and the nearest contact is 4.80 Å", "own_bonds_Å": {"Al1–C2": 1.98, "C2–C5": 1.54, "Al1–C9": 1.98, "C9–C12": 1.54, "Al1–C16": 1.98, "C16–C19": 1.54}, "bader_charge_e": -0.0, "bader_charges_e": {"Al1": 2.23, "C2": -0.66, "C5": 0.04, "C9": -0.66, "C12": 0.04, "C16": -0.66, "C19": 0.04}, "work_function_eV": {"the_layer_alone": 4.51, "with_it": 4.66}, "wavenumbers_cm-1": "26 36 41 59 67 72 77 80 99 106 110 134 186 207 217 256 295 307 464 522 535 613 630 636 887 888 909 927 935 936 981 990 994 1174 1180 1181 1211 1212 1216 1363 1365 1367 1392 1395 1396 1444 1445 1445 1456 1456 1458 2887 2891 2896 2913 2916 2917 2917 2921 2934 2965 2966 2967 2983 2984 2985", "to_the_nearest_spectators_Å": ["Al1–H(l) 2.30", "H11–H(l) 2.32", "H17–H(l) 2.47"], "structure_Å": "Al1 0.00 0.00 5.77; C2 -1.24 1.54 5.70; H3 -0.82 2.30 5.01; H4 -1.20 2.04 6.69; C5 -2.70 1.24 5.33; H6 -3.15 0.50 6.01; H7 -2.78 0.83 4.31; H8 -3.34 2.14 5.36; C9 -0.68 -1.86 5.94; H10 -0.81 -2.05 7.02; H11 -1.69 -1.93 5.51; C12 0.23 -2.95 5.34; H13 1.24 -2.92 5.76; H14 -0.16 -3.97 5.52; H15 0.33 -2.84 4.25; C16 1.94 0.34 5.94; H17 2.48 -0.29 5.21; H18 2.28 -0.04 6.92; C19 2.36 1.81 5.78; H20 3.45 1.96 5.87; H21 2.06 2.22 4.81; H22 1.89 2.45 6.55; H(l) -0.45 -0.41 3.55; H(l) -3.02 -1.63 3.64; H(l) 3.97 0.85 3.60"}, "notes": ["Al(C2H5)3* is bound differently on the clean face (Al to 2 Al and 1 Ta; C to 1 Al (×2)), so the two faces' values are of unlike states."], "doubts": ["Some of these results are doubtful; see the notes after them."], "notes_on_the_results": {"doubts": ["On PET-MAD 7 of 56 starts of Al(C2H5)3* broke up, so it may split where it reaches the slab, as most of those starts put it in a ready hole in the layer. Its state is only the lowest that stayed whole.", "In rev-vdW-DF2 1 of 5 starts of Al(C2H5)3* on the clean face didn't stay as they were. The lowest of those became Al(C2H5)2* + C2H5*, 0.01 eV above the given state, which may be short-lived.", "On PET-MAD 37 of 112 starts of Al(C2H5)3* on the clean face broke up, so it may split as it lands. Its state is only the lowest that stayed whole."]}, "run_times": ["a search for a fragment's layers with the learned potential PET-MAD (210 atoms): 9,324 s on 16 vCPUs (AMD EPYC).", "anneals by molecular dynamics, and relaxations with a learned potential, and not DFT (133 atoms): 137 s on one shared H100.", "relaxations with a learned potential, and not DFT, 2 runs (133 to 155 atoms): 3 s each on one shared H100.", "rev-vdW-DF2 relaxation of a slab in our DFT code, 10 runs (133 to 155 atoms): 145 to 501 s each on 16 vCPUs (AMD EPYC, Intel Xeon).", "rev-vdW-DF2 single point on a slab in our DFT code, with a search for lower electronic states, 7 runs (133 to 155 atoms): 70 to 502 s each on 16 vCPUs (AMD EPYC, Intel Xeon).", "a search for a fragment's poses with the learned potential PET-MAD (106 atoms): 1,658 s on 16 vCPUs (AMD EPYC).", "a search for a fragment's poses among spectators with the learned potential PET-MAD (155 atoms): 1,728 s on 16 vCPUs (AMD EPYC).", "r²SCAN+rVV10 single point on a slab in our DFT code, with a search for lower electronic states, 4 runs (133 to 155 atoms): 187 to 458 s each on 16 vCPUs (AMD EPYC, Intel Xeon).", "optB88-vdW single point on a slab in our DFT code, with a search for lower electronic states, 4 runs (133 to 155 atoms): 63 to 370 s each on 16 vCPUs (AMD EPYC, Intel Xeon).", "RPBE single point on a slab in our DFT code, with a search for lower electronic states, 4 runs (133 to 155 atoms): 56 to 68 s each on 16 vCPUs (AMD EPYC, Intel Xeon).", "rev-vdW-DF2 force constants of an adsorbate by finite differences in our DFT code, 4 runs (155 atoms): 698 to 1,155 s each on 16 vCPUs (AMD EPYC, Intel Xeon).", "rev-vdW-DF2 relaxation with a molecule's height held in our DFT code, with the learned potential PET-MAD choosing the steps, 2 runs (155 atoms): 312 to 367 s each on 16 vCPUs (Intel Xeon)."]}